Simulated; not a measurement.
{"formula": "Ba3Sr3Sb2N2", "space_group": "P6_3/mmc", "property": "point defect", "of": {"defect": "Sb on N's site"}, "method": {"name": "HSE06 supercell at one k-point, with the atoms held where r²SCAN+rVV10 left them after a search in PBEsol, and corrected for its size", "program": "VASP 6.6.1, with our DFT code for the band gap and the permittivities, and pydefect 0.10.1 for the correction"}, "notes": ["Charges from +2 to −2 were calculated, in a supercell of 60 atoms whose images lie 12.6 Å apart. There, at one mean-value k-point, away from Γ, VASP relaxed 18 defect structures with PBEsol, and then, with r²SCAN+rVV10, the best at each charge that the defect held. A relaxation stops, often at its first step in the second functional, once it is predicted to gain under 4 meV more in the first or 8 meV in the second, and that gain is counted. One that runs out of steps may have up to 50 meV left. The size correction (after Kumagai and Oba) uses a static permittivity of 28 to 36 by axis.", "An electron that might trap itself beside it wasn't sought. Only the nearest neighbours are listed, so longer bonds may be left out.", "The remaining notes are on the crystal's structure and ground state.", "Without spin–orbit coupling, a narrow gap in r²SCAN+rVV10 of a compound of Sb, Te, Hg or Tl can be too wide as well as too narrow."], "caution": "Some of these results are doubtful; see the notes after them.", "values": {"host_band_gap_eV": 1.34, "stable_charges": [2, 0], "transition_levels": [{"charges": "+2/0", "above_valence_band_eV": 0.28, "below_conduction_band_eV": 1.07}]}, "structure": {"cell": {"a": 7.428, "c": 12.553}, "sites": [["Ba", "6h", 0.8277, 0.6554, 0.25], ["Sr", "6g", 0.5, 0, 0], ["Sb", "2a", 0, 0, 0], ["Sb", "2c", "1/3", "2/3", 0.25], ["N", "4f", "1/3", "2/3", 0.6147]], "relaxed_in": "r²SCAN+rVV10", "starting_structure": "a calculated one from the Materials Project"}, "ground_state": {"method": "r²SCAN+rVV10", "program": "our DFT code", "energy_above_hull_meV_per_atom": 12, "magnetic_order": "none"}, "notes_on_the_results": {"notes": ["VASP then ran HSE06 on four of the defect's structures and on the perfect cell, with the atoms held. Those are the states that were stable in r²SCAN or might become so, and the hybrid hasn't tested any other charge. The valence-band top is the perfect cell's highest level, moved by r²SCAN's step from its k-point to the true top, and the gap of 1.3 eV is HSE06's by our DFT code. These values leave out spin–orbit coupling, which narrows the ground state's gap by 0.06 eV.", "As the Fermi level rises through the gap, the defect's charge goes from +2 to 0. (+2/0) lies 0.28 eV above the valence-band top and 1.07 eV below the conduction-band bottom. It takes more than one electron at once (negative U), and there the charge +1 lies 0.21 eV higher. No negative state was found to be stable in the gap.", "Counting from the valence-band top, the study from r²SCAN+rVV10's energies, in the same gap, has (+2/0) at 0.29 eV.", "At a charge of 0, it has 3 Sr at 2.92 to 2.98 Å and 3 Ba at 3.12 to 3.15 Å, where N had 3 Sr at 2.58 Å and 3 Ba at 2.68 Å, and lies 0.3 Å off the site, and one Sr atom has moved 1.2 Å off its site. At a charge of +2, it has 1 N at 2.23 Å, where N had 3 Sr at 2.58 Å and 3 Ba at 2.68 Å (of which 3 Ba are now 2.98 to 3.03 Å away and 3 Sr are now 3.07 to 3.15 Å away), and lies 0.5 Å off the site, and one N atom has moved 0.7 Å towards the defect's site.", "At a charge of 0 at least one starting structure didn't settle, or rearranged the whole cell, and is left out. That near the valence-band top, and at so high a charge, (+2/0) may not lie in the gap at all, given the error of the correction for the cell's size."], "on_the_method": {"known_error": "This sort of defect wasn't checked systematically, but donors' levels deeper than 0.1 eV were 0.3 eV from measured ones on average, and anion vacancies' 0.5 eV."}}, "run_times": {"this_property": ["Our DFT code, r²SCAN single point, 2 runs (20 atoms): 14 s (18 k-points) and 14 s (75 k-points) on 4 vCPUs (Intel Xeon 6975P-C).", "Our DFT code, r²SCAN single point with band energies, 2 runs (20 atoms, 75 k-points): 14 s (bands at 3 k-points) and 87 s (bands at 48 k-points) on 4 vCPUs (Intel Xeon).", "Our DFT code, HSE06 single point with band energies (20 atoms, 48 k-points, bands at 2 k-points): 4.2 min on 32 vCPUs (Intel Xeon).", "Our DFT code, r²SCAN single point with band energies (20 atoms, 48 k-points, bands at 4 k-points): 29 s on 4 vCPUs (Intel Xeon).", "Our DFT code, r²SCAN DFPT Γ-point phonons, permittivity and Born charges with their ground state (20 atoms, 75 k-points, further k-points of its own for the field's response): 6.2 min on 16 vCPUs (Intel Xeon).", "pydefect, finite-size charge corrections, 23 runs: 2 to 6 s each on 4 vCPUs, summing to 69 s.", "Its runs, timed or not, include those on the perfect crystal, and the semilocal search for the defect's structures."]}}